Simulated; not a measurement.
{"formula": "MgNiCu14", "space_group": "Amm2", "property": "relaxed structure and formation energy", "method": {"name": "r²SCAN", "program": "dft", "known_error": "On alloys and other crystals with few anions or none in our tests, it missed measured formation enthalpies by 0.05 eV per atom and volumes by 1.5% on average. Its competing phases and elements may have used any of our builds. Put on one zero, their energies agreed within 0.13 meV per atom in nine of ten, but about one magnetic run in fifty ended in another state."}, "notes": ["A learned potential took the relaxation's first steps, and DFT finished it. No distortion of lower symmetry was looked for, except any that an order of spins or orbitals brings, so the crystal may be unstable against one.", "The hull is built from a list of measured and predicted phases of these elements, in the same method. Most of those were relaxed by a learned potential and then loosely by DFT, which in a few left the potential's cell as it was.", "In our tests the cohesive energies of 22 transition metals missed by 0.4 eV per atom on average, and a compound carries its elements' errors in proportion.", "The states at the Fermi level are averaged over about 0.1 eV.", "A label such as Cu1 counts that element's sites, in the structure's order.", "The formation energy is relative to hcp Mg, ferromagnetic fcc Ni and fcc Cu.", "Our list of phases has no other structure of this formula, so none was compared."], "structure": {"cell": {"a": 8.347, "b": 5.07, "c": 8.829}, "sites": [["Mg", "2a", 0, 0, 0], ["Ni", "2a", 0, 0, 0.4982], ["Cu", "2b", 0.5, 0, 0.3315], ["Cu", "2b", 0.5, 0, 0.8306], ["Cu", "4c", 0.2456, 0, 0.6648], ["Cu", "4c", 0.2548, 0, 0.1678], ["Cu", "4d", 0, 0.2475, 0.2509], ["Cu", "4e", 0.5, 0.249, 0.5822], ["Cu", "8f", 0.2544, 0.2465, 0.4152]], "relaxed_in": "r²SCAN", "before_relaxation": {"source": "a calculated one from the Alexandria database", "space_group": "Amm2", "cell": {"a": 8.403, "b": 5.168, "c": 8.968}, "sites": [["Mg", "2a", 0, 0, 0], ["Ni", "2a", 0, 0, 0.4986], ["Cu", "2b", 0.5, 0, 0.3325], ["Cu", "2b", 0.5, 0, 0.8317], ["Cu", "4c", 0.2457, 0, 0.6655], ["Cu", "4c", 0.2549, 0, 0.1683], ["Cu", "4d", 0, 0.2476, 0.2509], ["Cu", "4e", 0.5, 0.2488, 0.5832], ["Cu", "8f", 0.2542, 0.2463, 0.4158]]}}, "values": {"formation_energy_eV_per_atom": 0.005, "energy_above_hull_meV_per_atom": 33, "cohesive_energy_eV_per_atom": 3.8, "band_gap_eV": 0.0, "states_at_fermi_level_per_eV_per_atom": 0.28, "unenhanced_sommerfeld_coefficient_mJ_per_K2_per_mol_of_atoms": 0.66, "density_g_per_cm3": 8.64, "volume_Å3_per_atom": 11.68, "magnetic_order": "none", "dimensions_of_bonding": 3, "is_polar": true, "nearest_neighbours_Å": {"Cu–Cu": 2.5, "Ni–Cu": 2.52, "Mg–Ni": 2.54}, "neighbours": {"Mg": "2 Ni at 2.54 Å and 10 Cu (2 at 2.54, 2 at 2.55 and 6 at 2.59 Å) [anticuboctahedron]", "Ni": "10 Cu (4 at 2.52 and 6 at 2.57 Å) and 2 Mg at 2.54 Å [anticuboctahedron]", "Cu1, Cu2 and Cu6": "12 Cu at 2.51 to 2.58 Å [anticuboctahedron]", "Cu3": "1 Ni at 2.52 Å and 11 Cu at 2.53 to 2.58 Å [cuboctahedron]", "Cu4": "11 Cu at 2.51 to 2.58 Å and 1 Mg at 2.59 Å [cuboctahedron]", "Cu5": "8 Cu at 2.51 to 2.58 Å, 2 Ni at 2.52 and 2.57 Å and 2 Mg at 2.54 and 2.55 Å [anticuboctahedron]", "Cu7": "10 Cu at 2.50 to 2.57 Å, 1 Ni at 2.57 Å and 1 Mg at 2.59 Å [cuboctahedron]"}, "lowest_mixture_of_other_formulas": [{"formula": "Cu", "share_of_atoms": 0.812}, {"formula": "Mg2NiCu3", "space_group": "R-3m", "share_of_atoms": 0.125, "formation_energy_eV_per_atom": -0.137, "structure_is_from": "Alexandria"}, {"formula": "MgNi2", "space_group": "P6_3/mmc", "share_of_atoms": 0.062, "formation_energy_eV_per_atom": -0.167, "structure_is_from": "the Materials Project"}], "energy_above_that_mixture_meV_per_atom": 33}, "notes_on_the_results": {"notes": ["The relaxed crystal is itself among the listed phases, one from Alexandria.", "No lower state came from starting with parallel or opposed spins."]}, "run_times": {"relaxation_and_ground_state": ["The learned potential PET-OMat, first guess at the structure, which DFT may not use (16 atoms): 8 s on 4 vCPUs (AMD EPYC).", "r²SCAN single point, 3 runs (16 atoms): from 39 s (48 k-points, spin-polarised) to 61 s (192 k-points, light settings) on 4 vCPUs (Intel Xeon), summing to 2.6 min.", "r²SCAN single point, 9 runs: from 26 s (16 atoms, 180 k-points, spin-polarised, light settings) to 2.5 min (32 atoms, 96 k-points, spin-polarised, light settings) on 16 vCPUs (Intel Xeon), summing to 13 min.", "r²SCAN relaxation, 2 runs (16 atoms): 39 s (240 k-points, 7 steps) and 86 s (1,200 k-points, 5 steps) on 16 vCPUs (Intel Xeon).", "r²SCAN single point with band energies (16 atoms, 256 k-points, bands at 222 k-points): 80 s on 16 vCPUs (Intel Xeon).", "Together these used 4.5 vCPU-hours."]}}